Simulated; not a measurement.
{"guest": "N", "face": "Mo(100)", "about": "N in place of Mo, from the face inwards. That bears on whether it gathers at the face of a growing film of Mo, or is buried in it.", "method": "Plane-wave PAW DFT in VASP 6.6.1, with its usual datasets at 450 eV. rev-vdW-DF2 made the structures, from the proposals of the learned potential PET-MAD. RPBE, BEEF-vdW and r²SCAN+rVV10 are single points on those, with all lengths scaled to each one's own lattice. The face is an ideal one, in a small cell with no other defect, and energies are electronic unless they say otherwise. The slab is Mo56, 9.3 Å thick with its lowest 16 atoms held, in a cell of 0.79 nm² by 22.9 Å. Its k-mesh is 3×3 for structures and 4×4 shifted for energies, which are extrapolated from a Gaussian smearing of 0.2 eV, and have a dipole correction. The slab's runs have no spin, and each state was tested for a magnet from one start in rev-vdW-DF2. Against rev-vdW-DF2's, lengths are +0.9% in RPBE, +0.6% in BEEF-vdW, +0.0% in r²SCAN+rVV10. The guest is counted from NH3 less 3/2 H2, in the gas, and the atom that it replaces from solid Mo.", "search": "One Mo atom was replaced in each of 4 of its planes. At each site, PET-MAD relaxed 32 starts up to 1.5 Å off the site, and DFT the lowest one or two that stayed within 2.4 Å of it and left the other atoms on theirs. Any structure in which whole planes of the film had slid was set aside, even if lower, since these values are for the unfaulted film. The guest may be lower between the atoms, on top of the face, or where a neighbour has filled the site, none of which is sought here, and nor is any barrier.", "known_errors": ["Our check against measurements, mostly quoted ones, had only lone atoms in pure metals, with no halogen and only two on a lattice site. It added the interstitials' zero-point energies. For the deepest H's energy against the enthalpy of solution in the bulk, in 14 cases (H), rev-vdW-DF2 was off by a mean 0.11 eV (24% of their mean size), and by 21% in the changes between them, which met our mark. The first figure is 42% in RPBE, 52% in BEEF-vdW and 23% in r²SCAN+rVV10. For the face's state against the deepest, beside the enthalpy of segregation, in 15 cases (C, S, Si and H), rev-vdW-DF2 was off by a mean 0.29 eV (23% of their mean size), and by 56% in the changes between them, which missed our mark. The first figure is 25% in RPBE, 25% in BEEF-vdW and 30% in r²SCAN+rVV10. Those on a lattice site were off by 0.70 eV (50%) and 0.75 eV (79%), against measurements that we had marked beforehand as weak.", "In random samples, the differences between a case's states and tops moved by a mean 0.01 eV (1% of their mean size) and at most 0.10 eV, in 174 cases, with two more k-points each way in rev-vdW-DF2. Lone atoms' formation energies then moved by a mean 0.01 eV (1% of their mean size) and at most 0.14 eV, in 171 cases. The Bader charges' grid wasn't tested.", "Our DFT code, a second code with its own datasets, differed on the energies between states and tops by a mean 0.02 eV (1% of their mean size) and at most 0.14 eV, in 122 cases, and in r²SCAN+rVV10 by a mean 0.02 eV (1% of their mean size) and at most 0.15 eV, in 122 cases. It didn't repeat the formation energies.", "On lattice sites, a larger slab moved those differences in rev-vdW-DF2 by a mean 0.11 eV (13% of their mean size) and at most 0.53 eV, in 18 cases, and the formation energies by a mean 0.09 eV (5% of their mean size) and at most 0.59 eV, in 20 cases.", "Between the atoms, a larger slab moved those differences in rev-vdW-DF2 by a mean 0.08 eV (4% of their mean size) and at most 0.37 eV, in 9 cases, and the formation energies by a mean 0.05 eV (4% of their mean size) and at most 0.20 eV, in 9 cases.", "With three times the starts, on the same potential, 1 of 119 states and 1 of 15 tops were new or over 0.05 eV lower."], "sites": [{"site_under_the_outermost_atoms_Å": 0.0, "the_guest_lies": "beside or over the vacancy, rather than in it", "formation_energy_eV": {"rev-vdW-DF2": -0.53, "RPBE": 0.0, "BEEF-vdW": -0.27, "r²SCAN+rVV10": -0.42, "range": "0.53 eV, 174% of their mean size", "signs": "too near zero to tell"}, "energy_over_that_at_4.6_Å_eV": {"rev-vdW-DF2": -2.78, "RPBE": -2.76, "BEEF-vdW": -2.92, "r²SCAN+rVV10": -3.14, "range": "0.38 eV, 13% of their mean size", "signs": "agree"}, "in_rev-vdW-DF2": {"move_off_the_site_Å": 1.11, "height_over_the_clean_face's_outermost_atoms_Å": -1.08, "nearest_neighbours_Å": {"Mo": [2.09, 2.15, 2.15, 2.16, 2.17]}, "bader_charge_e": -1.35, "largest_move_of_a_film_atom_Å": 0.44, "it_and_its_neighbours_Å": "N 0.00 0.00 -1.08; Mo -0.01 0.01 -3.18; Mo -0.03 -2.13 -1.37; Mo 2.13 0.03 -1.37; Mo -0.03 2.15 -1.34; Mo -2.15 0.04 -1.34"}}, {"site_under_the_outermost_atoms_Å": 1.4, "the_guest_lies": "beside or over the vacancy, rather than in it", "formation_energy_eV": {"rev-vdW-DF2": 0.37, "RPBE": 0.78, "BEEF-vdW": 0.69, "r²SCAN+rVV10": 0.63, "range": "0.41 eV, 66% of their mean size", "signs": "agree"}, "energy_over_that_at_4.6_Å_eV": {"rev-vdW-DF2": -1.87, "RPBE": -1.97, "BEEF-vdW": -1.96, "r²SCAN+rVV10": -2.08, "range": "0.21 eV, 11% of their mean size", "signs": "agree"}, "in_rev-vdW-DF2": {"move_off_the_site_Å": 1.73, "height_over_the_clean_face's_outermost_atoms_Å": 0.29, "nearest_neighbours_Å": {"Mo": [2.04, 2.04, 2.04, 2.04]}, "bader_charge_e": -1.3, "largest_move_of_a_film_atom_Å": 0.46, "it_and_its_neighbours_Å": "N 0.00 0.00 0.29; Mo 0.00 -1.99 -0.13; Mo -1.99 0.00 -0.14; Mo 1.99 0.00 -0.14; Mo 0.00 1.99 -0.14"}}, {"site_under_the_outermost_atoms_Å": 3.0, "the_guest_lies": "beside or over the vacancy, rather than in it", "formation_energy_eV": {"rev-vdW-DF2": 2.01, "RPBE": 2.49, "BEEF-vdW": 2.35, "r²SCAN+rVV10": 2.4, "range": "0.48 eV, 21% of their mean size", "signs": "agree"}, "energy_over_that_at_4.6_Å_eV": {"rev-vdW-DF2": -0.24, "RPBE": -0.26, "BEEF-vdW": -0.3, "r²SCAN+rVV10": -0.32, "range": "0.08 eV, 29% of their mean size", "signs": "agree"}, "in_rev-vdW-DF2": {"move_off_the_site_Å": 1.3, "height_over_the_clean_face's_outermost_atoms_Å": -4.33, "nearest_neighbours_Å": {"Mo": [2.04, 2.13, 2.14, 2.14, 2.14]}, "bader_charge_e": -1.3, "largest_move_of_a_film_atom_Å": 0.19, "it_and_its_neighbours_Å": "N 0.00 0.00 -4.33; Mo 0.01 0.00 -6.37; Mo -2.12 0.00 -4.53; Mo 0.00 2.13 -4.53; Mo 0.00 -2.13 -4.53; Mo 2.13 0.00 -4.53"}}, {"site_under_the_outermost_atoms_Å": 4.6, "the_guest_lies": "beside or over the vacancy, rather than in it", "formation_energy_eV": {"rev-vdW-DF2": 2.24, "RPBE": 2.76, "BEEF-vdW": 2.65, "r²SCAN+rVV10": 2.72, "range": "0.52 eV, 20% of their mean size", "signs": "agree"}, "in_rev-vdW-DF2": {"move_off_the_site_Å": 1.51, "height_over_the_clean_face's_outermost_atoms_Å": -3.09, "nearest_neighbours_Å": {"Mo": [2.07, 2.1, 2.1, 2.1, 2.1]}, "bader_charge_e": -1.33, "largest_move_of_a_film_atom_Å": 0.42, "it_and_its_neighbours_Å": "N 0.00 0.00 -3.09; Mo -0.01 0.00 -1.02; Mo 2.10 0.00 -3.08; Mo 0.00 2.10 -3.09; Mo -0.01 -2.10 -3.09; Mo -2.10 0.00 -3.09"}}], "doubts": ["Some of these results are doubtful; see the notes after them."], "notes_on_the_results": {"doubts": ["The state at 0.0 Å isn't the lowest that was found. A structure with the guest over 2.4 Å from the site lies 0.69 eV lower, in rev-vdW-DF2 on the structures' mesh, and such structures weren't sought for themselves.", "The state at 1.4 Å isn't the lowest that was found. A structure with one of the film's atoms moved by over 1.5 Å lies 0.79 eV lower, in rev-vdW-DF2 on the structures' mesh, and such structures weren't sought for themselves."]}, "run_times": ["rev-vdW-DF2 single points on a crystal at several volumes in VASP (1 atoms): 353 s on 16 vCPUs (AMD EPYC).", "RPBE single points on a crystal at several volumes in VASP (1 atoms): 25 s on 16 vCPUs (AMD EPYC).", "BEEF-vdW single points on a crystal at several volumes in VASP (1 atoms): 420 s on 16 vCPUs (AMD EPYC).", "r²SCAN+rVV10 single points on a crystal at several volumes in VASP (1 atoms): 94 s on 16 vCPUs (AMD EPYC).", "a search with the learned potential PET-MAD, 5 runs (56 atoms): 42 to 131 s each on 16 vCPUs (AMD EPYC, Intel Xeon).", "rev-vdW-DF2 relaxation of a slab in VASP, with the learned potential PET-MAD choosing the steps, 11 runs (56 atoms): 1,071 to 3,773 s each on 16 vCPUs (AMD EPYC, Intel Xeon).", "rev-vdW-DF2 single point on a slab in VASP, with Bader's charges by critic2, 5 runs (56 atoms): 845 to 1,481 s each on 16 vCPUs (AMD EPYC).", "RPBE, BEEF-vdW and r²SCAN+rVV10 single points on a slab in VASP, 5 runs (56 atoms): 2,897 to 4,478 s each on 16 vCPUs (AMD EPYC, Intel Xeon).", "rev-vdW-DF2 test for spin in VASP, 5 runs (56 atoms): 1,943 to 17,290 s each on 16 vCPUs (AMD EPYC).", "rev-vdW-DF2 relaxation of a molecule, and its single points in four functionals, in VASP, 2 runs (2 to 4 atoms): 132 to 197 s each on 16 vCPUs (AMD EPYC, Intel Xeon)."]}